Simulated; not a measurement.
{"formula": "InNbO4", "space_group": "C2/m", "property": "Seebeck coefficient against doping and temperature", "of": {"carriers": "holes"}, "method": {"name": "Boltzmann equation at a constant relaxation time, on HSE06's bands with spin–orbit coupling, as our own script fitted them to its levels and r²SCAN's", "program": "The DFT code and BoltzTraP2 26.3.1", "known_error": "In our only tests with gaps over 1 eV in r²SCAN, on three oxides and TiCoSb, whose gaps reach 2.2 eV, it fell short of all 14 measured coefficients, typically by a third."}, "notes": ["BoltzTraP2 interpolated the bands from 331 k-points that symmetry leaves distinct, and misses further points near the edges by about 1 meV.", "Each mass is that of one parabolic band with as many holes and the same conductivity or Seebeck coefficient.", "The values without an axis are for grains of all orientations side by side. In so low a symmetry the axes are the conductivity's principal ones, which are found anew at each doping and temperature.", "While one sign of carrier conducts, the coefficient depends on how the relaxation time changes with energy, and not on its length. The second set of values has scattering in proportion to the density of states, which in doped crystals missed measurements by more, nearly always falling short, and sometimes had the wrong sign.", "Doping only moves the Fermi level in the static crystal's bands, which is crude at 10²¹ per cm³. Phonon drag and polarons are left out, and whether the crystal can be so doped or so heated isn't calculated.", "The remaining notes are on the crystal's structure and ground state.", "In a wide-gap oxide of Ti, V, Nb, Ta, Mo or W, the gap in r²SCAN is typically 0 to 15% below the measured edge of absorption, by our tests."], "caution": "Some of these results are doubtful; see the notes after them.", "structure": {"cell": {"a": 13.252, "b": 3.89, "c": 6.967, "beta": 107.35}, "sites": [["In", "4i", 0.1942, 0, 0.2986], ["Nb", "4i", 0.0985, 0, 0.7177], ["O", "4i", 0.0502, 0, 0.3695], ["O", "4i", 0.1312, 0, 0.9877], ["O", "4i", 0.2468, 0, 0.6472], ["O", "4i", 0.3731, 0, 0.3051]], "relaxed_in": "r²SCAN", "starting_structure": "a calculated one from the Open Quantum Materials Database"}, "values": {"net_doping_per_cm3": [1e+18, 1e+19, 1e+20, 1e+21], "seebeck_coefficient_microvolt_per_K": {"300 K": [697, 498, 301, 112], "600 K": [773, 574, 377, 186], "900 K": [822, 624, 426, 232]}, "seebeck_coefficient_with_scattering_by_density_of_states_microvolt_per_K": {"300 K": [666, 468, 274, 95], "600 K": [736, 538, 340, 146], "900 K": [782, 583, 385, 191]}, "seebeck_coefficient_by_axis_microvolt_per_K": {"best conducting": {"300 K": [704, 506, 309, 120], "600 K": [781, 583, 385, 193], "900 K": [829, 630, 432, 238]}, "second": {"300 K": [667, 468, 271, 79], "600 K": [731, 533, 335, 142], "900 K": [781, 582, 385, 193]}, "third": {"300 K": [692, 493, 295, 96], "600 K": [757, 558, 360, 168], "900 K": [806, 608, 410, 217]}}, "conductivity_over_relaxation_time_1e18_per_ohm_m_s": {"300 K": [0.01, 0.1, 0.99, 9.0], "600 K": [0.0083, 0.083, 0.82, 7.6], "900 K": [0.007, 0.07, 0.7, 6.6]}, "conductivity_over_relaxation_time_by_axis_1e18_per_ohm_m_s": {"best conducting": {"300 K": [0.022, 0.22, 2.2, 21], "600 K": [0.02, 0.2, 2.0, 19], "900 K": [0.017, 0.17, 1.7, 17]}, "second": {"300 K": [0.005, 0.05, 0.49, 3.6], "600 K": [0.0031, 0.031, 0.31, 2.5], "900 K": [0.0022, 0.022, 0.21, 1.9]}, "third": {"300 K": [0.0028, 0.028, 0.27, 2.4], "600 K": [0.0021, 0.021, 0.21, 1.8], "900 K": [0.0016, 0.016, 0.16, 1.5]}}, "fermi_level_below_the_valence_band_top_eV": {"300 K": [-0.15, -0.09, -0.03, 0.06], "600 K": [-0.35, -0.23, -0.11, 0.02], "900 K": [-0.58, -0.4, -0.22, -0.03]}, "conductivity_mass_in_electron_masses": {"300 K": [2.8, 2.8, 2.9, 3.1], "600 K": [3.4, 3.4, 3.4, 3.7], "900 K": [4.0, 4.0, 4.0, 4.2]}, "seebeck_mass_in_electron_masses": {"300 K": [4.8, 4.8, 4.8, 4.1], "600 K": [4.3, 4.3, 4.3, 4.2], "900 K": [4.2, 4.2, 4.2, 4.2]}, "highest_power_factor_over_relaxation_time_1e10_W_per_m_K2_s": {"300 K": 13, "600 K": 26, "900 K": 36}, "doping_at_that_power_factor_per_cm3": {"300 K": 5e+20, "600 K": 1e+21, "900 K": 1e+21}, "seebeck_coefficient_at_that_power_factor_microvolt_per_K": {"300 K": 170, "600 K": 186, "900 K": 232}, "gap_of_these_bands_eV": 5.05}, "ground_state": {"method": "r²SCAN", "program": "dft", "energy_above_hull_meV_per_atom": 45, "magnetic_order": "none"}, "notes_on_the_results": {"notes": ["The bands are r²SCAN's, corrected by a fit to HSE06's own levels at 42 k-points. Near the edges the fit misses a point that is left out of it by about 3 meV, on average.", "The bands have a gap of 5.05 eV, against a gap of 3.99 eV in r²SCAN with spin–orbit coupling.", "Within 0.3 eV of their top, the valence bands have maxima at a point near k = (0, 0.52, 0) (2 valleys), at a point near k = (0.67, 0.46, −0.38) (2 valleys, 0.14 eV lower) and at the zone-boundary point k = (0.5, 0.5, 0) (2 valleys, 0.19 eV lower). Here k is in the reciprocal axes of the conventional cell. Valleys with a barrier of under 15 meV between them count as one.", "The highest power factor is sought among the dopings of 10¹⁷ to 10²¹ per cm³ that give the coefficient the carriers' own sign, and leave the Fermi level within 0.5 eV of the gap. At 600 and 900 K it is still rising at one of those limits.", "The remaining notes are on the crystal's structure and ground state.", "The crystal lies 45 meV per atom above another structure of this formula, a measured one (COD 1524100) in space group P2/c."]}, "run_times": {"this_property": ["r²SCAN+SOC single point with band energies, 6 runs (12 atoms, 72 k-points): from 6 s (bands at 3 k-points) to 25 s (bands at 102 k-points) on 16 vCPUs (AMD EPYC), summing to 1.7 min.", "Gaussian-process model of a hybrid's correction to the bands, 3 runs: 1 to 2 s each on 4 vCPUs (AMD EPYC), summing to 5 s.", "HSE06+SOC single point with band energies, 2 runs (12 atoms, 30 k-points, light settings): 71 s (bands at 18 k-points) and 72 s (bands at 12 k-points) on 16 vCPUs (AMD EPYC).", "BoltzTraP2, band interpolation and Boltzmann transport (12 atoms, 13 bands, 331 irreducible k-points): 5 s on 4 vCPUs (AMD EPYC).", "BoltzTraP2, band interpolation and search for valleys (12 atoms, 13 bands, 331 irreducible k-points): 2 s on 4 vCPUs (AMD EPYC).", "Together these used 66 vCPU-minutes."]}}